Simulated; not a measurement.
{"stack_from_the_bottom_up": "Rh(111) | about 5 Å of melt-quenched TiN | Rh(111)", "subject": "The electrical resistance and the adhesion of a thin melt-quenched film between two conductors, as at the floor of a via in a chip's wiring.", "series": ["Conductors on both sides of about 5 Å of melt-quenched TiN (what changes is the conductor)", "Films of melt-quenched TiN between two crystals of Rh(111) (what changes is the film's thickness)"], "method": {"structure": "Plane-wave PAW r²SCAN in our DFT code, at 0 K, with a smooth cutoff centred on 510 eV and no spin–orbit coupling. The slab has 154 atoms and 75 Å², with vacuum beyond it and a dipole correction. Its crystals share one plane lattice, at which each bulk was relaxed along the normal. Each lead's outer planes keep that bulk's spacing, and the upper ones move as one block. The rest was relaxed with 12 k-points in the plane and 0.2 eV of Gaussian smearing, without spin.", "search": "The film's atoms were placed at random and heated to 4750 K between frozen leads, at a chosen density, on the learned potential PET-MAD-XS. It was cooled at once or within up to 7 ps (with every mass set to 40 u), and then briefly warmed to 700 K with the leads and its thickness free. Of 45 such quenches, PET-MAD picked the lowest that kept both leads whole and were nowhere much ordered, or else the least ordered. r²SCAN relaxed 3, which can order one further, and its lowest is given. So they're small samples of a very fast quench, chosen against order, and neither the film's lowest form nor a deposited film.", "resistance": "Landauer transmission at zero bias between two semi-infinite perfect crystals, from plane-wave PAW DFT in our DFT code, in r²SCAN, PBEsol and LAK (the meta-GGA of Lebeda, Aschebrock and Kümmel), all on one structure. The junction's potential comes from a slab of 274 atoms, with about 15 Å or more of each crystal, k-points that span 38 Å or more, a Gaussian smearing of 0.1 eV and no search for lower electronic states. Each crystal's potential comes from a bulk run of its own. The plane waves fade out smoothly around 510 eV in r²SCAN, 480 eV in PBEsol and 570 eV in LAK. The conductance per area, G, is averaged over the electrons' energies at 300 K, with the atoms at rest, and is summed over 74 inequivalent k-points in r²SCAN, on a fixed mesh of 12×12. With G₁ and G₂ the perfect crystals' ballistic conductances, the specific resistance is 1/G − (1/G₁ + 1/G₂)/2, a formula that takes the arriving electrons' directions to be randomised. 1 fΩ m² is 10⁻¹⁵ Ω m².", "adhesion": "The stack is parted at the weakest rigid cut that was found, which may run through the film, along one of its faces or just inside a lead. The rigid work of separation leaves each half's atoms as they were. The potentials ranked 81 partings, and r²SCAN their best 3. The relaxed work is the same cut's, and is lowered by any energy that the quenched film frees by rearranging, so that cut or another may relax to much less. The whole film is also parted rigidly from each lead, which strips off any of its light atoms that have bonded to that lead, and can leave one with no neighbour. Each half keeps the stack's plane lattice, and for the relaxed work was shaken and relaxed by r²SCAN, with no search for reconstructions. The energies are single points with 24 k-points and 0.15 eV of smearing, extrapolated to none, each with a search for lower electronic states, which tries other magnetic orders in r²SCAN only. PBEsol and RPBE use r²SCAN's structures, scaled evenly to their own mean volume of the two leads."}, "checks_and_errors": {"resistance": "This method missed its lab check. On sharp joins of 27 pairs of elemental metals, the main method differed from the resistances measured in cold, mostly sputtered multilayers by a factor of 1.8 on average, with 16 too high, and several off by over threefold. A magnet counted by a quarter of the sum of its two spins' resistances. Without the 4 pairs that mix most in those samples the mean factor was 1.6. Where two pairs' measurements differ by over 75%, it ordered them rightly 83% of the time. Through a layer of h-BN it was many orders of magnitude under the one measurement, whose transferred sheet may not have been in clean contact. We found no usable measurement for a conducting liner, a residue or a compound's join. As a second code, SIESTA with TBtrans repeated 88 of our smaller junctions in PBEsol, on the same structures and by the same formula. Of those, 53 had a liner or residue, and 81 were drawn at random. It gave no result on 2 more. It hadn't finished 2 more. Our DFT code's whole resistance differed from SIESTA's by a median 1.9%, and by at most 17%.", "adhesion": "Works of adhesion missed our lab check, on 12 similar pairs, nearly all with Cu. Clean cells at 0 K differed from the measurements, most of which were made hot, by 99% of their size on average (10 too high).", "our_tests_of_these_stacks": "In 12 stacks without a quenched film, longer leads with refined k-points moved the resistance by under 4%, but by 9% through graphene, and in eight denser k-points moved the work by under 1%. The other samples show how much the arrangement matters. No wider repeat or slower quench was tried.", "limits": "Each sample is one small periodic patch, whose atoms are at rest. Semilocal functionals can make an oxide or a nitride conduct too well."}, "layers_in_r²SCAN": {"lower Rh": {"crystal": "fcc", "surface_cells": 12, "principal_strains_in_the_plane_percent": [0.0, 0.0], "strain_along_the_normal_percent": 0.0}, "TiN": {"atoms": {"Ti": 17, "N": 17}, "atoms_per_nm2": 45.3, "range_of_their_heights_A": 4.07}, "upper Rh": {"crystal": "fcc", "surface_cells": 12, "principal_strains_in_the_plane_percent": [0.0, 0.0], "strain_along_the_normal_percent": 0.0, "least_angle_between_its_closest_rows_and_those_of_the_crystal_below_deg": 0, "orientation": "the lower lead's"}}, "resistance": {"by_method": {"r²SCAN": {"specific_resistance_fOhm_m2": 3.27, "conductance_per_fOhm_m2": 0.2687, "perfect_crystal's_ballistic_conductance_per_fOhm_m2": 2.22, "percent_of_channels_reflected": 87.9, "change_in_the_resistance_on_every_other_k_point_percent": 0.2}, "PBEsol": {"specific_resistance_fOhm_m2": 2.86, "conductance_per_fOhm_m2": 0.3014, "perfect_crystal's_ballistic_conductance_per_fOhm_m2": 2.2, "percent_of_channels_reflected": 86.3, "change_in_the_resistance_on_every_other_k_point_percent": 0.2}, "LAK": {"specific_resistance_fOhm_m2": 3.54, "conductance_per_fOhm_m2": 0.251, "perfect_crystal's_ballistic_conductance_per_fOhm_m2": 2.25, "percent_of_channels_reflected": 88.8, "change_in_the_resistance_on_every_other_k_point_percent": -1.0}}, "range_across_methods_as_percent_of_their_mean": 21.0, "what_it_adds_to_a_via_of_10_by_10_nm_in_r²SCAN_ohm": 32.7}, "adhesion": {"the weakest cut": {"rigid_work_of_separation_J_m2": {"r²SCAN": 3.39, "PBEsol": 3.64, "RPBE": 2.65}, "relaxed_work_of_separation_J_m2": {"r²SCAN": 2.52, "PBEsol": 2.79, "RPBE": 1.8}, "where": "The cut parts the whole film cleanly from the upper lead.", "work_functions_of_the_relaxed_faces_in_r²SCAN_eV": {"lower half": 4.28, "upper half": 5.14}}, "lower Rh | TiN": {"rigid_work_of_parting_the_whole_film_from_that_lead_J_m2": {"r²SCAN": 4.56, "PBEsol": 4.77, "RPBE": 3.82}}, "TiN | upper Rh": {"rigid_work_of_parting_the_whole_film_from_that_lead_J_m2": {"r²SCAN": 3.39, "PBEsol": 3.64, "RPBE": 2.65}}}, "other_samples": [{"r²SCAN_energy_over_the_given_form_J_m2": 0.055, "r²SCAN_specific_resistance_fOhm_m2": 3.45, "r²SCAN_rigid_work_of_separation_J_m2": 3.56, "r²SCAN_relaxed_work_of_separation_J_m2": 3.03, "notes": ["The film is disordered, apart from any layering.", "The cut parts the whole film cleanly from the lower lead.", "As the halves relaxed, none of the film's 34 atoms moved by over 0.5 Å, and the furthest went 0.3 Å."]}, {"upper_lead's_orientation": "turned by 180° about the normal from the given form's", "r²SCAN_energy_over_the_given_form_J_m2": 0.352, "r²SCAN_specific_resistance_fOhm_m2": 3.43, "r²SCAN_rigid_work_of_separation_J_m2": 3.7, "r²SCAN_relaxed_work_of_separation_J_m2": 2.54, "notes": ["The film is disordered, apart from any layering.", "The cut parts the whole film cleanly from the upper lead.", "As the halves relaxed, 12 of the film's 34 atoms moved by over 0.5 Å, and the furthest went 1.8 Å."]}], "with_copper_for_comparison": {"Cu(111) | about 5 Å of melt-quenched TiN | Cu(111)": {"specific_resistance_fOhm_m2": {"r²SCAN": 2.39, "PBEsol": 2.23, "LAK": 2.48}, "rigid_work_of_separation_J_m2": {"r²SCAN": 1.71, "PBEsol": 1.89, "RPBE": 1.11}, "notes": ["The cut parts the whole film cleanly from the upper lead."]}}, "bonds_and_charges_in_r²SCAN": {"TiN": {"its_atoms": {"Ti": {"atoms": 17, "mean_bader_charge_e": 1.8, "mean_hirshfeld_moment_muB": 0.0}, "N": {"atoms": 17, "mean_bader_charge_e": -1.54, "mean_hirshfeld_moment_muB": 0.0}}, "their_neighbours": {"N-N": {"shortest_A": 2.51}, "N-Ti": {"shortest_A": 1.91, "within_2.59_A": {"for_each_atom": 4.2, "mean_A": 2.1}}, "N-Rh": {"shortest_A": 2.0, "within_2.56_A": {"for_each_atom": 0.6, "mean_A": 2.06}}, "Ti-N": {"shortest_A": 1.91, "within_2.59_A": {"for_each_atom": 4.2, "mean_A": 2.1}}, "Ti-Ti": {"shortest_A": 2.63, "within_3.48_A": {"for_each_atom": 6.4, "mean_A": 3.06}}, "Ti-Rh": {"shortest_A": 2.3, "within_3.44_A": {"for_each_atom": 3.4, "mean_A": 2.93}}}, "the_leads'_atoms_that_it_touches_beyond_that_range": {"Rh": {"atoms": 24, "mean_bader_charge_e": -0.18, "mean_hirshfeld_moment_muB": -0.01}}}, "the leads' deeper relaxed planes": {"lower Rh": {"Rh": {"atoms": 24, "mean_bader_charge_e": 0.0, "mean_hirshfeld_moment_muB": -0.07}}, "upper Rh": {"Rh": {"atoms": 24, "mean_bader_charge_e": 0.0, "mean_hirshfeld_moment_muB": -0.06}}}, "net_bader_charge_e_per_nm2": {"lower Rh": -4.8, "TiN": 5.8, "upper Rh": -1.0}}, "notes": ["The film is disordered, apart from any layering: in its most ordered slice of 16 heavy atoms, the strongest Bragg peak off the normal has 0.76 of a lattice's amplitude, against 0.61 for random places.", "Of its 17 N atoms, the lower lead bonds to 2 and the upper to 6. So its formula is only what was put in, and its own metal has less N to itself than in bulk TiN.", "As the halves relaxed, 10 of the film's 34 atoms moved by over 0.5 Å, and the furthest went 0.6 Å.", "r²SCAN found moments of up to 0.4 μB in the stack, 0.4 μB in the lower half, 0.5 μB in the upper half, 0.8 μB in the rigid lower half and 0.8 μB in the rigid upper half, counting the slab's far faces.", "PBEsol found moments of up to 0.5 μB in the rigid lower half, counting the slab's far faces.", "RPBE found moments of up to 0.7 μB in the rigid lower half, counting the slab's far faces."], "structure": {"about": "The relaxed slab. Its first 24 atoms and its next 24 are perfect crystal, which the lower and the upper lead continue.", "cell_A": [[9.31, 0.0, 0.0], [-4.655, 8.0626, 0.0], [0.0, 0.0, 38.0]], "atoms_A": [["Rh", -3.103, 5.375, 8.694], ["Rh", 1.552, 0.0, 8.694], ["Rh", 1.552, 2.688, 8.694], ["Rh", 1.552, 5.375, 8.694], ["Rh", 6.207, 0.0, 8.694], ["Rh", 6.207, 2.688, 8.694], ["Rh", -0.776, 4.031, 8.694], ["Rh", -0.776, 6.719, 8.694], ["Rh", 3.879, 1.344, 8.694], ["Rh", 3.879, 4.031, 8.694], ["Rh", 3.879, 6.719, 8.694], ["Rh", -0.776, 1.344, 8.694], ["Rh", -3.879, 6.719, 6.5], ["Rh", 0.776, 1.344, 6.5], ["Rh", 0.776, 4.031, 6.5], ["Rh", 0.776, 6.719, 6.5], ["Rh", 5.431, 1.344, 6.5], ["Rh", 5.431, 4.031, 6.5], ["Rh", -1.552, 5.375, 6.5], ["Rh", 3.103, 0.0, 6.5], ["Rh", 3.103, 2.688, 6.5], ["Rh", 3.103, 5.375, 6.5], ["Rh", 7.758, 0.0, 6.5], ["Rh", -1.552, 2.688, 6.5], ["Rh", 1.034, 6.637, 29.168], ["Rh", 5.689, 1.262, 29.168], ["Rh", 5.689, 3.949, 29.168], ["Rh", -3.621, 6.637, 29.168], ["Rh", 1.034, 1.262, 29.168], ["Rh", 1.034, 3.949, 29.168], ["Rh", 3.361, 5.293, 29.168], ["Rh", 3.361, 7.981, 29.168], ["Rh", -1.294, 2.605, 29.168], ["Rh", -1.294, 5.293, 29.168], ["Rh", -1.294, 7.981, 29.168], ["Rh", 3.361, 2.605, 29.168], ["Rh", 1.809, 5.293, 31.363], ["Rh", 1.809, 7.981, 31.363], ["Rh", 6.464, 2.605, 31.363], ["Rh", -2.845, 5.293, 31.363], ["Rh", -2.845, 7.981, 31.363], ["Rh", 1.809, 2.605, 31.363], ["Rh", 4.137, 3.949, 31.363], ["Rh", 4.137, 6.637, 31.363], ["Rh", -0.518, 1.262, 31.363], ["Rh", -0.518, 3.949, 31.363], ["Rh", -0.518, 6.637, 31.363], ["Rh", 4.137, 1.262, 31.363], ["Rh", -0.773, 1.38, 15.215], ["Rh", -0.778, 4.035, 15.339], ["Rh", -0.803, 6.719, 15.4], ["Rh", 3.834, 1.342, 15.318], ["Rh", 3.837, 4.036, 15.329], ["Rh", 3.885, 6.693, 15.279], ["Rh", -3.173, 8.039, 15.252], ["Rh", 1.516, 2.69, 15.285], ["Rh", 1.494, 5.394, 15.496], ["Rh", 1.627, 8.04, 15.168], ["Rh", 6.251, 2.671, 15.295], ["Rh", -3.071, 5.351, 15.244], ["Rh", -1.551, 2.701, 13.01], ["Rh", -1.53, 5.385, 13.036], ["Rh", 3.098, 0.001, 13.092], ["Rh", 3.098, 2.692, 13.095], ["Rh", 3.08, 5.369, 13.093], ["Rh", 7.788, 0.002, 12.979], ["Rh", 0.784, 1.357, 13.047], ["Rh", 0.778, 4.039, 13.091], ["Rh", 0.772, 6.709, 13.061], ["Rh", 5.429, 1.341, 13.063], ["Rh", 5.428, 4.026, 13.078], ["Rh", 5.43, 6.702, 13.043], ["Rh", -2.33, 4.032, 10.853], ["Rh", -2.322, 6.719, 10.858], ["Rh", 2.333, 1.346, 10.861], ["Rh", 2.327, 4.032, 10.864], ["Rh", 2.326, 6.715, 10.854], ["Rh", 6.976, 1.346, 10.846], ["Rh", 0.006, 2.692, 10.848], ["Rh", 0.007, 5.371, 10.865], ["Rh", 4.651, 0.0, 10.871], ["Rh", 4.645, 2.693, 10.879], ["Rh", 4.651, 5.371, 10.868], ["Rh", 0.016, 0.001, 10.848], ["Rh", 3.323, 2.613, 22.789], ["Rh", 3.354, 5.272, 22.721], ["Rh", 3.375, 8.007, 22.513], ["Rh", -1.213, 2.586, 22.326], ["Rh", -1.238, 5.282, 22.469], ["Rh", -1.291, 7.988, 22.6], ["Rh", 5.687, 1.253, 22.481], ["Rh", 5.678, 3.931, 22.474], ["Rh", -3.598, 6.651, 22.526], ["Rh", 1.074, 1.286, 22.635], ["Rh", 1.091, 3.918, 22.713], ["Rh", 1.028, 6.642, 22.531], ["Rh", 4.155, 1.251, 24.842], ["Rh", 4.156, 3.969, 24.835], ["Rh", 4.161, 6.65, 24.824], ["Rh", -0.536, 1.253, 24.754], ["Rh", -0.536, 3.939, 24.757], ["Rh", -0.512, 6.623, 24.753], ["Rh", 1.808, 7.991, 24.791], ["Rh", 6.478, 2.606, 24.69], ["Rh", -2.831, 5.279, 24.718], ["Rh", -2.85, 7.97, 24.8], ["Rh", 1.79, 2.59, 24.917], ["Rh", 1.793, 5.296, 24.881], ["Rh", 0.262, 7.973, 26.99], ["Rh", 4.929, 2.596, 27.012], ["Rh", 4.923, 5.297, 26.997], ["Rh", -4.403, 7.989, 26.993], ["Rh", 0.244, 2.615, 27.026], ["Rh", 0.24, 5.299, 27.002], ["Rh", 2.587, 6.646, 27.012], ["Rh", 7.239, 1.266, 26.967], ["Rh", -2.068, 3.949, 26.971], ["Rh", -2.079, 6.634, 26.991], ["Rh", 2.588, 1.255, 27.022], ["Rh", 2.594, 3.956, 27.026], ["Ti", 6.756, 2.339, 20.025], ["N", 5.328, 0.95, 20.448], ["Ti", 8.404, 0.031, 17.391], ["N", 2.555, 3.886, 19.737], ["N", 5.278, 3.797, 20.4], ["Ti", 2.033, 7.574, 19.702], ["N", 3.537, 6.556, 18.633], ["Ti", 3.812, 2.381, 20.551], ["Ti", 2.124, 5.271, 17.817], ["Ti", -0.763, 7.537, 20.282], ["N", -2.511, 6.375, 18.25], ["Ti", 0.819, 0.621, 20.235], ["N", 0.602, 1.101, 18.09], ["Ti", 0.449, 3.961, 20.314], ["N", 3.795, 4.086, 17.403], ["N", 2.624, 6.561, 21.326], ["N", 0.58, 3.974, 18.191], ["Ti", 5.318, 0.059, 17.258], ["N", -3.756, 6.729, 20.526], ["N", -0.556, 2.28, 20.329], ["Ti", 2.316, 2.647, 18.126], ["Ti", 3.855, 5.32, 20.254], ["Ti", 2.307, 0.085, 17.547], ["N", -0.833, 5.458, 20.415], ["Ti", -0.828, 5.449, 17.678], ["N", 2.665, 0.968, 19.606], ["Ti", -0.769, 2.688, 17.613], ["N", 7.026, 3.777, 18.401], ["N", 0.648, 6.725, 18.65], ["Ti", 5.381, 2.84, 17.445], ["Ti", -2.671, 5.209, 19.924], ["Ti", 5.094, 5.643, 17.363], ["N", 3.887, 1.389, 17.393], ["N", 6.902, 1.072, 18.284]]}, "run_times": ["r²SCAN relaxation of a bulk crystal, in our DFT code (1 atoms): 6 s on 8 vCPUs (AMD EPYC).", "r²SCAN relaxation of the bulk crystals on their common plane lattice, in our DFT code (1 atoms): 7 s on 8 vCPUs (AMD EPYC).", "melting and quenching of the film with the learned potentials PET-MAD-XS and PET-MAD (154 atoms): 915 s on 16 vCPUs (Intel Xeon).", "r²SCAN relaxation of the stack, in our DFT code, 3 runs (154 atoms): 1,114 to 1,977 s each on 32 vCPUs (Intel Xeon).", "r²SCAN single point, in our DFT code, 14 runs (75 to 154 atoms): 98 to 276 s each on one H100.", "search for the weakest rigid cut with the learned potentials PET-MAD-XS and PET-MAD, 3 runs (154 atoms): 102 to 153 s each on 16 vCPUs (AMD EPYC).", "r²SCAN single point, in our DFT code, in which at least one calculation stopped for want of memory, 13 runs: 373 to 3,033 s each on 16 vCPUs (AMD EPYC, AMD EPYC 9755, AMD EPYC 9R45, Intel Xeon).", "r²SCAN single point, in our DFT code, 11 runs (48 to 60 atoms): 1,112 to 6,802 s each on 16 vCPUs (AMD EPYC, Intel Xeon).", "r²SCAN single point, in our DFT code, 3 runs (79 to 94 atoms): 2,730 to 4,438 s each on 32 vCPUs (AMD EPYC, Intel Xeon).", "r²SCAN relaxation of one of the parted halves, in our DFT code, 6 runs (60 to 94 atoms): 106 to 2,078 s each on 16 vCPUs (AMD EPYC, Intel Xeon, Intel Xeon 6975P-C).", "PBEsol relaxation of a bulk crystal, in our DFT code (1 atoms): 5 s on 8 vCPUs (AMD EPYC).", "PBEsol single point, in our DFT code, 2 runs (94 to 154 atoms): 23 to 40 s each on one H100.", "RPBE relaxation of a bulk crystal, in our DFT code (1 atoms): 5 s on 8 vCPUs (AMD EPYC).", "RPBE single point, in our DFT code, 3 runs (94 to 154 atoms): 26 to 50 s each on one H100.", "PBEsol single point, in our DFT code, 3 runs (60 atoms): 293 to 565 s each on 16 vCPUs (AMD EPYC, Intel Xeon).", "RPBE single point, in our DFT code, 3 runs (60 atoms): 350 to 2,388 s each on 16 vCPUs (AMD EPYC, AMD EPYC 9R45, Intel Xeon).", "PBEsol single point, in our DFT code, 2 runs (94 atoms): 623 to 2,834 s each on 32 vCPUs (AMD EPYC 9755, Intel Xeon).", "RPBE single point, in our DFT code (94 atoms): 453 s on 32 vCPUs (Intel Xeon).", "r²SCAN transmission in our DFT code, 3 runs (274 atoms): 165 to 187 s each on one H100.", "PBEsol transmission in our DFT code (274 atoms): 154 s on one H100.", "LAK transmission in our DFT code (274 atoms): 192 s on one H100.", "r²SCAN relaxation of one of the parted halves, in our DFT code (94 atoms): 34 s on one H100."]}